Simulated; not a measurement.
{"formula": "BaCrF4", "space_group": "I4/mcm", "property": "infrared spectrum", "method": {"name": "r²SCAN+U (U = 1 eV on Cr), from the harmonic vibrations at Γ and the Born charges, with those charges from Berry phases, and with the electronic permittivity in HSE06", "program": "dft", "known_error": "In our tests of r²SCAN on 200 measured infrared and Raman lines of 41 crystals, half of the frequencies were within 1.6% and nine in ten within 7%, soft ones worst, but no intensity was compared with a measurement; none of those tests was on a magnet."}, "notes": ["In our tests HSE06's electronic permittivity was 5% below the measured one in MnO, and 7 to 25% below PBEsol+U's in four oxides.", "By symmetry, the optical modes are 2A1g + B1g + 2B2g + 4Eg, seen in Raman spectra alone; 3A2u + 5Eu, seen in infrared spectra alone; and A1u + 2A2g + 3B1u + B2u, seen in neither.", "Only a few kinds of bond are examined in naming a mode's motion, so it may also stretch others.", "The lines are at their harmonic, transverse frequencies. Stability away from Γ wasn't calculated. Intensities are areas, averaged over directions and for a mole of the formula as it's written. A relative one has the largest as 100, and is null where symmetry forbids the line. Brackets give the direction of the field that is absorbed. Only the main shares of the kinetic energy are given.", "The remaining notes are on the crystal's structure and ground state.", "In our tests on five chlorides and bromides, the gap in r²SCAN with a U was up to 1.5 eV too narrow. We have tested no fluoride, whose gap may be several eV too narrow.", "r²SCAN+U can choose the wrong magnetic order, or give one to a crystal that really has none."], "caution": "Some of these results are doubtful; see the notes after them.", "structure": {"cell": {"a": 6.016, "c": 11.216}, "sites": [["Ba", "4a", 0, 0, 0.25], ["Cr", "4d", 0, 0.5, 0], ["F", "16l", 0.1654, 0.6654, 0.122]], "relaxed_in": "r²SCAN+U (U = 1 eV on Cr)", "starting_structure": "a guess, made by putting other elements into another crystal's structure, and relaxing or resizing it with learned potentials"}, "values": {"infrared_active_lines": 8, "strongest_line_cm-1": 468, "its_intensity_km_per_mol": 414, "total_intensity_km_per_mol": 1364, "highest_polar_longitudinal_frequency_cm-1": 565, "lines": [{"frequency_cm-1": 52, "symmetry": "Eg", "relative_intensity": null, "raman_active": true, "kinetic_energy": "F 94%", "motion": "turns CrF₄ groups"}, {"frequency_cm-1": 80, "symmetry": "A2g", "relative_intensity": null, "raman_active": false, "kinetic_energy": "Ba 93%"}, {"frequency_cm-1": 86, "symmetry": "Eu (⊥ c)", "relative_intensity": 18, "raman_active": false, "kinetic_energy": "F 50%, Cr 45%", "motion": "shifts CrF₄ groups"}, {"frequency_cm-1": 107, "symmetry": "B1u", "relative_intensity": null, "raman_active": false, "kinetic_energy": "F 62%, Cr 38%", "motion": "shifts CrF₄ groups"}, {"frequency_cm-1": 131, "symmetry": "Eu (⊥ c)", "relative_intensity": 12, "raman_active": false, "kinetic_energy": "Cr 53%, Ba 38%"}, {"frequency_cm-1": 137, "symmetry": "Eg", "relative_intensity": null, "raman_active": true, "kinetic_energy": "Ba 93%"}, {"frequency_cm-1": 152, "symmetry": "A2u (∥ c)", "relative_intensity": 28, "raman_active": false, "kinetic_energy": "F 64%, Ba 33%"}, {"frequency_cm-1": 184, "symmetry": "B1g", "relative_intensity": null, "raman_active": true, "kinetic_energy": "F 100%", "motion": "turns CrF₄ groups"}, {"frequency_cm-1": 195, "symmetry": "A2u (∥ c)", "relative_intensity": 1, "raman_active": false, "kinetic_energy": "F 54%, Cr 31%", "motion": "bends CrF₄ groups"}, {"frequency_cm-1": 196, "symmetry": "B2u", "relative_intensity": null, "raman_active": false, "kinetic_energy": "F 100%", "motion": "bends CrF₄ groups"}, {"frequency_cm-1": 204, "symmetry": "Eg", "relative_intensity": null, "raman_active": true, "kinetic_energy": "F 99%", "motion": "turns CrF₄ groups"}, {"frequency_cm-1": 209, "symmetry": "B2g", "relative_intensity": null, "raman_active": true, "kinetic_energy": "F 100%", "motion": "bends CrF₄ groups"}, {"frequency_cm-1": 216, "symmetry": "A1g", "relative_intensity": null, "raman_active": true, "kinetic_energy": "F 100%", "motion": "bends CrF₄ groups"}, {"frequency_cm-1": 218, "symmetry": "A2g", "relative_intensity": null, "raman_active": false, "kinetic_energy": "F 93%", "motion": "turns CrF₄ groups"}, {"frequency_cm-1": 230, "symmetry": "Eu (⊥ c)", "relative_intensity": 32, "raman_active": false, "kinetic_energy": "F 75%, Cr 24%", "motion": "bends CrF₄ groups"}, {"frequency_cm-1": 236, "symmetry": "B1u", "relative_intensity": null, "raman_active": false, "kinetic_energy": "F 81%, Cr 19%", "motion": "bends CrF₄ groups"}, {"frequency_cm-1": 254, "symmetry": "Eu (⊥ c)", "relative_intensity": 49, "raman_active": false, "kinetic_energy": "F 80%", "motion": "bends CrF₄ groups"}, {"frequency_cm-1": 284, "symmetry": "A1u", "relative_intensity": null, "raman_active": false, "kinetic_energy": "F 100%", "motion": "bends CrF₄ groups"}, {"frequency_cm-1": 390, "symmetry": "Eg", "relative_intensity": null, "raman_active": true, "kinetic_energy": "F 100%", "motion": "stretches Cr–F antisymmetrically"}, {"frequency_cm-1": 462, "symmetry": "B1u", "relative_intensity": null, "raman_active": false, "kinetic_energy": "F 58%, Cr 42%", "motion": "stretches Cr–F antisymmetrically"}, {"frequency_cm-1": 467, "symmetry": "B2g", "relative_intensity": null, "raman_active": true, "kinetic_energy": "F 100%", "motion": "stretches Cr–F symmetrically"}, {"frequency_cm-1": 468, "symmetry": "A2u (∥ c)", "relative_intensity": 100, "raman_active": false, "kinetic_energy": "F 53%, Cr 47%", "motion": "stretches Cr–F antisymmetrically"}, {"frequency_cm-1": 468, "symmetry": "A1g", "relative_intensity": null, "raman_active": true, "kinetic_energy": "F 100%", "motion": "stretches Cr–F symmetrically"}, {"frequency_cm-1": 471, "symmetry": "Eu (⊥ c)", "relative_intensity": 89, "raman_active": false, "kinetic_energy": "F 57%, Cr 43%", "motion": "stretches Cr–F antisymmetrically"}]}, "ground_state": {"method": "r²SCAN+U", "program": "dft", "energy_above_hull_meV_per_atom": 50, "magnetic_order": "ferromagnetic", "kind_of_order_is_decided_in_this_method": false}, "notes_on_the_results": {"notes": ["The second strongest line, at 471 cm⁻¹, is 89% as strong as the strongest, so a small error could make them change places.", "The Born charges, as means over directions and each element's atoms, are 2.66 for Ba, 2.08 for Cr and −1.18 for F. A line's dipole needn't follow from the mean Born charges, since their principal values run from 1.19 to 2.52 for Cr and from −1.69 to −0.79 for F.", "The remaining notes are on the crystal's structure and ground state.", "The lowest calculated mixture of competing phases rests on the fitted energy of Cr, with which that metal's compounds are usually off by 0.1 eV for each of its atoms, and seldom by over 0.3. Alloys and other metal-rich compounds of Cr are left out in r²SCAN+U, and one of them might lower the mixture.", "The magnetic order is undecided, since the lowest states are too close to rank with confidence.", "The gap depends on the order: in r²SCAN+U and on the same k-points, another state, with opposed spins and no net moment, has a gap that is 0.21 eV wider."]}, "run_times": {"this_property": ["r²SCAN+U finite-difference Γ-point phonons with their ground state (12 atoms, 75 k-points, spin-polarised): 73 s on 16 vCPUs (Intel Xeon).", "r²SCAN+U single point with Berry-phase polarisation, 7 runs (12 atoms, 4×4×4 k-mesh, spin-polarised): 16 to 34 s each on 4 vCPUs (Intel Xeon), summing to 3.4 min.", "r²SCAN+U single point with Berry-phase polarisation, 2 runs (12 atoms, 4×4×4 k-mesh, spin-polarised): 17 s each on 16 vCPUs (Intel Xeon).", "HSE06 single point (12 atoms, 16 k-points, spin-polarised): 53 s on 16 vCPUs (Intel Xeon).", "HSE06 DFPT permittivity and Born charges with their ground state (12 atoms, 16 k-points, further k-points of its own for the field's response, spin-polarised): 2.6 min on 16 vCPUs (Intel Xeon).", "Together these used 98 vCPU-minutes."]}}